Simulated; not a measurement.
{"formula": "Na3PuS4", "space_group": "P2/c", "property": "magnetic ground state among collinear orders", "method": {"name": "r²SCAN", "program": "dft", "known_error": "On compounds of Ce, Yb and the actinides in our tests, it told rightly whether a magnet has a net moment or is an antiferromagnet in 29 of 41, and gave moments to 30 of 43 that have no magnetic order."}, "notes": ["The moments are spins alone, and a site's is that within a sphere whose radius is about 0.4 of its atom's shortest bond.", "A label such as S1 counts that element's sites, in the structure's order.", "The values with spin–orbit coupling rest on a further run, with no atom moved and the spins started along c. All the others leave it out. A small change in an actinide's spin doesn't show that the coupling matters little.", "A partly filled 5f shell has several states in r²SCAN, and a calculation can end in one that is up to 0.1 eV per atom above the lowest, with another gap and another ranking of the magnetic orders.", "The moments on plutonium are the spins alone, without the orbital moment, which opposes the spin and is usually as large or larger. The real moments on plutonium, and their order, may be quite different, or they may vanish.", "r²SCAN puts the filled 5f levels of plutonium too high and the empty ones too low, so the real gap may be much wider than r²SCAN's."], "caution": "Some of these results are doubtful; see the notes after them.", "values": {"magnetic_order": "ferromagnetic", "kind_of_order_is_decided_in_this_method": false, "net_moment_μB_per_formula_unit": 3.0, "magnetisation_T": 0.19, "site_moments_μB": {"Pu": 3.54, "S1": -0.16, "S2": -0.16}, "with_spin_orbit": {"sizes_of_spin_moments_μB": {"Pu": 3.25, "S": 0.13}, "net_spin_moment_μB_per_formula_unit": 2.87}, "without_it_on_the_same_k_points": {"sizes_of_spin_moments_μB": {"Pu": 3.54, "S": 0.16}, "net_spin_moment_μB_per_formula_unit": 3.0}}, "structure": {"cell": {"a": 6.974, "b": 8.017, "c": 6.915, "beta": 110.32}, "sites": [["Na", "2e", 0, 0.1137, 0.25], ["Na", "2e", 0, 0.6303, 0.25], ["Na", "2f", 0.5, 0.8794, 0.25], ["Pu", "2f", 0.5, 0.3698, 0.25], ["S", "4g", 0.2632, 0.1468, 0.0269], ["S", "4g", 0.2803, 0.3939, 0.4989]], "relaxed_in": "r²SCAN", "starting_structure": "a calculated one from the Alexandria database"}, "ground_state": {"method": "r²SCAN", "program": "dft", "energy_above_hull_meV_per_atom": 72}, "notes_on_the_results": {"notes": ["By their coarse meshes of k-points, the list's energies can be several meV off.", "The magnetic order is undecided, since an order that lay near or below parallel spins in rougher runs has no final run on this structure. The values are for the lowest that has one.", "This is the lowest state found from 11 collinear starts. The list's distances and energies, per Pu, are from rougher runs with fewer k-points, on the structure to which parallel spins first relaxed. With the two compared states relaxed and with the full k-points, the best other state (spins opposed in 1/4 of the pairs at 4.07 Å, 3/4 at 6.81 Å and 1/8 at 6.99 Å) lies 6.3 meV per Pu higher. The list leaves out further states, from +15.7 up.", "Parallel spins gain 14.4 meV per Pu by a distortion that changes the crystal's symmetry, to which an opposed order led. Much of that gain may come from another filling of the f orbitals, and not from the atoms' moves.", "Another order, which lay 0.2 meV per Pu below parallel spins in the rougher runs, has no final run on this state's structure. So their lead may be smaller."]}}